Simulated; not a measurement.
{"property": "core-level binding energies and their shifts (XPS)", "surface": "Ir(111), with a quarter layer of O in fcc hollows (2×2)", "species": "NO (nitric oxide), adsorbed whole. Its N is bonded to 1 Ir of the surface.", "structure_from": "r²SCAN+rVV10 in our DFT code relaxed it, after a search with a learned potential. It's the lowest structure found in which the adsorbate stays whole, and its reactions, which may lead lower, weren't searched for. In that functional it lies at -2.25 eV from the clean slab and the free adsorbate.", "series": ["Core levels after adsorption of light diatomic gases on Ir(111), with a quarter layer of O in fcc hollows (2×2), changing the molecule", "Core levels after adsorption of NO on metals with adsorbed O, changing the metal, with its usual cover of O"], "slab": "The slab was cut from the bulk crystal, with 4 atomic layers. The lowest 2 are held at the bulk's places. Here its cell has 64 Ir, 5 O and N in all, on 1.02 nm², which makes 0.98 of the added species per nm².", "definition": "A binding energy is the energy that takes one electron out of that atom's core shell, with the other electrons relaxed and the nuclei held, as in the main line of an X-ray photoelectron spectrum (XPS). It counts from the Fermi level. For a shift from a gas, the clean face's work function is added. A shift is this line less the other, so that a positive one is a higher binding energy. Its initial-state part is the change in the depth of the shell's Kohn–Sham level without a hole, and its final-state part is the rest, which is negative where the hole is better screened. Satellites, multiplets and vibrations are left out.", "method": "Plane-wave PAW DFT in VASP 6.6.1, in r²SCAN, RPBE and PBEsol, all on that one structure, with a cutoff of 450 eV, real-space projectors, Gaussian smearing of 0.15 eV, a shifted 3×3 mesh, and the Coulomb kernel cut off across the vacuum. The PAW files are Ir, O and N_GW. Each energy is the difference of two self-consistent total energies, with and without the hole (ΔSCF). The hole is spherical and has no spin, and the rest of the core is frozen. The runs have no spin. The electron goes to the Fermi level. Our own classical correction, for a charge and its mirror image with the calculated dipole, takes out the repulsion of the hole's periodic images. Charges are Bader's, from critic2, and count the hole's own. They're only a rough guide to a shift, since a hole makes its atom's basin swell, and the border between two atoms of one element moves easily. So a species' gain of Bader electrons overstates what the hole draws from the slab, most of all where its atom is bonded to the surface. A bond here is a distance within about 0.4 Å of the sum of two covalent radii.", "scale": "The calculation gives only differences, so each functional is made to match one measured line of each element, which no shift depends on: N 1s at 405.52 eV in NH3 gas (as given by Jana and Herbert, 2023); O 1s at 539.9 eV in H2O gas (as given by Ozaki et al., 2016); Ir 4f7/2 at 60.8 eV from the Fermi level in iridium (as given by the X-Ray Data Booklet).", "known_errors": "Our lab check was on faces of metals, clean and with atoms or small molecules. r²SCAN missed 19 measured shifts of the substrate's own top atoms by 0.07 eV on average, or 20% of their mean size (RPBE by 0.06 eV and PBEsol by 0.06 eV), and by 0.1 at most, and had the right sign in 15 of the 15 of 0.2 eV or more. It missed 34 binding energies by 0.20 eV on average, or 0.05% (RPBE by 0.26 eV and PBEsol by 0.27 eV), and by 0.7 at most. In a change of those from one species or surface to another it missed by 0.29 eV, or 23% of the changes' mean size. That met our own marks. On the molecules by which we chose the PAW files, r²SCAN's shifts differed on average from those of all-electron PySCF, whose whole core relaxes, by 0.04 eV for N (1%; 8 molecules; 0.02 eV in the final-state part alone) and 0.03 eV for O (2%; 8 molecules; 0.05 eV in the final-state part alone). No all-electron calculation has tested the frozen core of Ir. In tests on Al, Cu or Ru, a line moved by 0.02 eV on average and 0.07 at most with the holes twice as far apart, at the same coverage (6 holes, in PBEsol); by 0.01 eV on average and 0.02 at most with a finer k-mesh (6 holes, in PBEsol); by 0.04 eV on average and 0.14 at most with a cutoff of 600 eV and exact projectors (6 holes, in r²SCAN). At the top of a tall species the holes' distance moved one by 0.11 eV. No thicker slab of a metal was tested. No shift of a surface species from a free molecule was checked against measurements, and such a one also has the error of the face's vacuum level. The lines are for this coverage, and include the field of the species in the other cells. In three PBEsol tests outside metals, a quarter of the coverage moved a line by 0.14 to 0.37 eV, or 14 to 27% of the species' change to the vacuum level. A line also depends on its structure: bonds 0.02 Å shorter moved one molecule's Hf 4f by 0.22 eV.", "substrate": {"about": "Its own lines are of a hole in a supercell of 64 atoms of the bulk crystal, at the slab's calculated lattice. The scales' crystals have lattices of their own, so even a pure metal's line can differ a little from the one that sets its scale.", "binding_energy_eV": {"Ir 4f7/2": {"r²SCAN": 60.81, "RPBE": 60.81, "PBEsol": 60.81}}, "clean_face's_work_function_eV": {"r²SCAN": 5.71, "RPBE": 5.47, "PBEsol": 5.73}, "work_function_with_the_species_in_r²SCAN_eV": 5.5}, "lines": [{"line": "N 1s", "atom": "N1", "which_is": "N in NO, bonded to O, and to Ir of the surface", "atoms_like_it_with_itself": 1, "bond_lengths_ang": {"O": [1.15], "surface Ir": [1.76]}, "height_over_the_clean_face's_outermost_heavy_atom_ang": 0.7, "binding_energy_eV": {"r²SCAN": 400.82, "RPBE": 400.63, "PBEsol": 400.85}, "shifts": [{"from": "free NH3's N bonded to 3 H", "eV": {"r²SCAN": 1.01, "RPBE": 0.58, "PBEsol": 1.07}, "initial-state_part_in_r²SCAN_eV": 7.05, "final-state_part_in_r²SCAN_eV": -6.04}], "in_r²SCAN": {"bader_charge_without_and_with_the_hole_e": [0.25, -0.31], "species'_gain_of_bader_electrons_with_the_hole": 1.14, "correction_for_the_hole's_images_already_included_eV": 0.0}}, {"line": "O 1s", "atom": "O2", "which_is": "O in NO, bonded to N", "atoms_like_it_with_itself": 1, "bond_lengths_ang": {"N": [1.15]}, "height_over_the_clean_face's_outermost_heavy_atom_ang": 1.9, "binding_energy_eV": {"r²SCAN": 532.77, "RPBE": 532.74, "PBEsol": 532.85}, "shifts": [{"from": "free H2O's O bonded to 2 H", "eV": {"r²SCAN": -1.42, "RPBE": -1.69, "PBEsol": -1.31}, "initial-state_part_in_r²SCAN_eV": 4.62, "final-state_part_in_r²SCAN_eV": -6.04}], "in_r²SCAN": {"bader_charge_without_and_with_the_hole_e": [-0.4, -0.41], "species'_gain_of_bader_electrons_with_the_hole": 1.04, "correction_for_the_hole's_images_already_included_eV": 0.0}}, {"line": "Ir 4f7/2", "atom": "Ir3", "which_is": "surface Ir bonded to 9 Ir, and to N of the species", "atoms_like_it_with_itself": 1, "bond_lengths_ang": {"Ir": "2.75 to 2.87", "species N": [1.76]}, "height_over_the_clean_face's_outermost_heavy_atom_ang": -1.0, "binding_energy_eV": {"r²SCAN": 61.65, "RPBE": 61.59, "PBEsol": 61.58}, "shifts": [{"from": "the substrate's own line", "eV": {"r²SCAN": 0.84, "RPBE": 0.78, "PBEsol": 0.77}, "initial-state_part_in_r²SCAN_eV": 0.61, "final-state_part_in_r²SCAN_eV": 0.23}], "in_r²SCAN": {"bader_charge_without_and_with_the_hole_e": [0.28, 0.09], "correction_for_the_hole's_images_already_included_eV": 0.0}}], "agreement_of_the_functionals": {"shifts_whose_sign_they_agree_on": 3, "shifts_whose_sign_they_disagree_on": 0, "their_mean_span": "0.31 eV, or 28% of the shifts' mean size"}, "clean_face's_top_atoms'_binding_energies_in_r²SCAN_eV": ["O bonded to 3 Ir, 0.0 Å deep: 530.22", "Ir bonded to O and 9 Ir, 1.2 Å deep: 60.71", "Ir bonded to 9 Ir, 1.3 Å deep: 60.08", "Ir bonded to 12 Ir, 3.4 Å deep: 60.88"], "structure": {"about": "In Å, with z along the outward normal. The atoms with lines are numbered, and the rest of the species and the slab's nearest atoms follow.", "cell_ang": [[10.844, 0.0, 0.0], [-5.422, 9.391, 0.0], [0.0, 0.0, 20.0]], "atoms": ["N1 0.00 0.00 0.00", "O2 0.00 0.00 1.15", "Ir3 -0.01 0.00 -1.75", "Ir -1.43 -2.34 -1.95", "Ir -2.75 -0.07 -1.95", "Ir 1.42 -2.34 -1.95", "Ir -1.31 2.42 -1.95", "Ir 2.74 -0.06 -1.95", "Ir 1.31 2.41 -1.95", "Ir 0.00 -1.55 -4.16", "Ir 1.34 0.77 -4.16", "Ir -1.34 0.77 -4.17", "O -0.01 -3.14 -0.74", "O -2.72 1.57 -0.74", "O 2.72 1.58 -0.74"]}, "run_times": ["the ground state of a slab in VASP, in PBEsol and then RPBE and then r²SCAN (70 atoms): 2,344 s on 16 vCPUs (AMD EPYC).", "a core hole of a slab in VASP, in PBEsol and then RPBE and then r²SCAN, 3 runs (70 atoms): 1,381 to 2,598 s each on 16 vCPUs (AMD EPYC)."]}